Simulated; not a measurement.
{"pair": "As–Os", "atomic_numbers": [33, 76], "series": ["Short-range repulsion between As and another atom", "Short-range repulsion between Os and another atom"], "about": "The energy of two neutral atoms as they're pushed together, over that of the separate atoms in the same method. It sets how an ion scatters and slows in plasma etching, sputtering and implantation. Each value is that of the lowest electronic state found with the nuclei at rest. A real collision can be too fast to stay in that state, and can eject electrons, and in a solid the neighbours change the last few eV.", "method": "All-electron calculations in PySCF, spin-unrestricted, with scalar relativity (spin-free X2C), Gaussian nuclei, density fitting and no spin–orbit coupling. The basis is Dyall's uncontracted all-electron triple-zeta one, to which we added even-tempered diffuse functions, and d and f functions in its gaps. It has no counterpoise correction. Of the functionals, r²SCAN is the main one, and only ωB97M-V has a term for dispersion.", "search": "At each distance r²SCAN searched the spins and the numbers of filled σ, π, δ and φ orbitals, in the like double-zeta basis, with real orbitals and the symmetry C2v. It moved one electron at a time, tried the neighbouring distances' configurations and orbitals, and tried opposite spins on the two atoms. The other methods ranked up to twelve of its configurations within 2 eV of its lowest, in that basis. Its own lowest few and each of theirs were then run in the triple-zeta basis, where each method gives its lowest. They all start from r²SCAN's orbitals, so they can miss a state that it puts higher or lacks, as where Hartree–Fock would part the two spins further, or slide into another of the same symmetry. No solution's stability was tested, so one may be a saddle point, and too high. For each free atom, up to eight within 2 eV were run in every method. A d-block atom was also run from every high-spin filling of its s and d orbitals, and of their hybrids. Under about 100 eV, Hartree–Fock then made a like search of its own for the pair, and gives the lower of its two results. MP2 and CCSD(T) weren't run on that search's states.", "correlated_methods": "CCSD(T) is unrestricted MP2 in the triple-zeta basis, plus the difference between CCSD(T) and MP2 in the double-zeta one, without its highest empty orbitals. For the pair it's the lowest over the configurations that are lowest in r²SCAN, ωB97M-V or MP2. A run with an amplitude over 0.6 has broken down, and isn't counted, for the pair or for an atom. CCSD(T) also needs the same Hartree–Fock determinant in both bases. So under 100 eV it isn't given where a jump in the difference between their MP2 correlation energies suggests otherwise, as at about 0.2% of points. MP2 and CCSD(T) correlate the outer 13 of the 109 electrons, and are given only at distances where a gap still lies between those and the rest. In MP2 tests of four heavy pairs that freeze shallow shells, that raised the repulsion by up to 4% at 20 to 110 eV, and by up to 16% at a few eV.", "formulas": "ZBL, Kr–C and Molière aren't calculations of this pair. They're the general screened Coulomb formulas that simulators of sputtering and implantation use, with the last two on Firsov's screening length, as in SDTrimSP's manual (Mutzke et al., report IPP 2019-02).", "numerical_checks": "A sample of 89 pairs was searched again, about twice as widely. Atoms with open d shells are the hardest to search, and there is one such atom in 39 of those pairs, and two in 14. Of the sample's 1845 distances, the second search was over 0.05 eV lower at 5 (at worst by 0.08 eV, for Mg–La at 2.2 Å, or 4% of its energy of 2.11 eV), and the first at 4 (at worst by 0.12 eV, for Br–Zr at 2 Å, or 7.1% of its energy of -1.67 eV). At 24 test geometries of 12 pairs, a much finer grid, exact integrals on the same density, and dropping fewer nearly dependent functions each moved r²SCAN's repulsion by at most 0.004 eV, and at most 0.7%.", "lab_check": "This sort of pair hasn't been checked against measurements, which we have only for pairs of noble gases. Pairs of noble gases missed our check against 26 curves of 14 pairs, which were fitted to the scattering of fast beams between 1954 and 1974, and mostly come from one review (Leonas, Sov. Phys. Usp. 15, 266 (1973)). At the middles of those curves, from 0.4 to 78 eV, r²SCAN's closest approach is off by a mean 5.4% (the mark was 5%, the signed mean is +3.7% and the worst 13%), CCSD(T)'s by 5.4% and the ZBL formula's by 9.7%. In its changes between pairs, of a mean 0.61 Å, r²SCAN is off by 21% (the mark was a third), with the right sign in 219 of the 222 over 0.1 Å.", "doubts": ["All the methods lack spin–orbit coupling, which is strong in Os. In rough tests of six pairs with W, Pt, Pb or Bi (smeared r²SCAN without spin, in the double-zeta basis), it raised the repulsion by 8 to 48% at 2 to 5 eV, and moved it by up to 5% near 35 eV, and by at most 0.6% over 200 eV. So the last few eV are probably too low, and the free atom's spin needn't be the real one's."], "free_atoms_in_r²SCAN": {"As": {"spin": 3, "highest_filled_level_eV": -6.31}, "Os": {"spin": 4, "highest_filled_level_eV": -5.02}}, "energies_eV": [{"distance_Å": 0.35, "r²SCAN": 8610.2, "LDA": 8590.7, "PBE0": 8604.8, "ωB97M-V": 8609.3, "Hartree–Fock": 8612.2, "ZBL": 9534.5, "Kr–C": 8652.7, "Molière": 9825.2}, {"distance_Å": 0.4, "r²SCAN": 5875.2, "LDA": 5859.9, "PBE0": 5871.6, "ωB97M-V": 5875.4, "Hartree–Fock": 5878.4, "ZBL": 6570.6, "Kr–C": 5912.2, "Molière": 7021.9}, {"distance_Å": 0.45, "r²SCAN": 4141.4, "LDA": 4128.8, "PBE0": 4139.0, "ωB97M-V": 4142.3, "Hartree–Fock": 4146.0, "ZBL": 4656.1, "Kr–C": 4148.7, "Molière": 5125.1}, {"distance_Å": 0.5, "r²SCAN": 2970.6, "LDA": 2959.4, "PBE0": 2968.9, "ωB97M-V": 2971.6, "Hartree–Fock": 2977.0, "ZBL": 3374.8, "Kr–C": 2976.1, "Molière": 3799.0}, {"distance_Å": 0.6, "r²SCAN": 1551.4, "LDA": 1543.7, "PBE0": 1550.6, "ωB97M-V": 1552.3, "Hartree–Fock": 1555.3, "MP2": 1551.9, "CCSD(T)": 1552.6, "ZBL": 1868.7, "Kr–C": 1614.1, "Molière": 2157.1}, {"distance_Å": 0.7, "r²SCAN": 858.0, "LDA": 852.1, "PBE0": 857.7, "ωB97M-V": 858.8, "Hartree–Fock": 861.6, "MP2": 858.1, "CCSD(T)": 858.8, "ZBL": 1090.7, "Kr–C": 923.2, "Molière": 1262.8}, {"distance_Å": 0.8, "r²SCAN": 504.7, "LDA": 499.7, "PBE0": 504.7, "ωB97M-V": 505.6, "Hartree–Fock": 509.2, "MP2": 505.6, "CCSD(T)": 506.2, "ZBL": 662.1, "Kr–C": 548.6, "Molière": 755.3}, {"distance_Å": 0.9, "r²SCAN": 308.5, "LDA": 304.0, "PBE0": 308.7, "ωB97M-V": 309.3, "Hartree–Fock": 313.7, "MP2": 310.0, "CCSD(T)": 310.7, "ZBL": 414.6, "Kr–C": 335.2, "Molière": 459.0}, {"distance_Å": 1.0, "r²SCAN": 192.0, "LDA": 188.1, "PBE0": 192.3, "ωB97M-V": 192.9, "Hartree–Fock": 197.7, "MP2": 193.8, "CCSD(T)": 194.5, "ZBL": 266.4, "Kr–C": 209.1, "Molière": 282.5}, {"distance_Å": 1.1, "r²SCAN": 120.1, "LDA": 116.5, "PBE0": 120.5, "ωB97M-V": 121.1, "Hartree–Fock": 126.5, "MP2": 121.5, "CCSD(T)": 122.4, "ZBL": 175.2, "Kr–C": 132.4, "Molière": 175.6}, {"distance_Å": 1.2, "r²SCAN": 74.61, "LDA": 71.44, "PBE0": 75.03, "ωB97M-V": 75.62, "Hartree–Fock": 80.83, "MP2": 75.51, "CCSD(T)": 76.55, "ZBL": 117.5, "Kr–C": 84.81, "Molière": 110.1}, {"distance_Å": 1.3, "r²SCAN": 46.11, "LDA": 43.19, "PBE0": 46.41, "ωB97M-V": 46.88, "Hartree–Fock": 51.88, "MP2": 46.67, "CCSD(T)": 47.65, "ZBL": 80.32, "Kr–C": 54.83, "Molière": 69.47}, {"distance_Å": 1.4, "r²SCAN": 27.52, "LDA": 24.93, "PBE0": 27.85, "ωB97M-V": 28.29, "Hartree–Fock": 33.0, "MP2": 27.99, "CCSD(T)": 28.93, "ZBL": 55.83, "Kr–C": 35.71, "Molière": 44.11}, {"distance_Å": 1.5, "r²SCAN": 15.12, "LDA": 12.72, "PBE0": 15.44, "ωB97M-V": 15.86, "Hartree–Fock": 20.47, "MP2": 15.43, "CCSD(T)": 16.3, "ZBL": 39.4, "Kr–C": 23.4, "Molière": 28.15}, {"distance_Å": 1.6, "r²SCAN": 7.2, "LDA": 4.953, "PBE0": 7.522, "ωB97M-V": 7.931, "Hartree–Fock": 12.47, "MP2": 7.365, "CCSD(T)": 8.201, "ZBL": 28.19, "Kr–C": 15.41, "Molière": 18.05}, {"distance_Å": 1.8, "r²SCAN": -0.763, "LDA": -2.79, "PBE0": -0.413, "ωB97M-V": 0.005, "Hartree–Fock": 4.293, "MP2": -0.094, "CCSD(T)": 0.041, "ZBL": 14.96, "Kr–C": 6.765, "Molière": 7.5}, {"distance_Å": 2.0, "r²SCAN": -3.272, "LDA": -5.153, "PBE0": -2.88, "ωB97M-V": -2.415, "Hartree–Fock": 1.056, "MP2": -2.963, "CCSD(T)": -2.59, "ZBL": 8.255, "Kr–C": 3.009, "Molière": 3.156}], "closest_approach": {"about": "The turning point of a head-on collision with that energy in the centre-of-mass frame, by interpolating each method's energies.", "values": [{"energy_eV": 1, "distance_Å": {"r²SCAN": 1.732, "LDA": 1.676, "PBE0": 1.742, "ωB97M-V": 1.757, "MP2": 1.755, "CCSD(T)": 1.76, "ZBL": 2.786, "Kr–C": 2.276, "Molière": 2.269}, "formulas'_errors_in_%_of_r²SCAN's_distance": {"ZBL": 60.9, "Kr–C": 31.4, "Molière": 31.0}, "of_the_methods_but_Hartree–Fock": {"spread_in_%_of_r²SCAN's_distance": 4.9, "against_ZBL": "all stop the atoms closer together"}}, {"energy_eV": 3, "distance_Å": {"r²SCAN": 1.679, "LDA": 1.635, "PBE0": 1.687, "ωB97M-V": 1.696, "Hartree–Fock": 1.857, "MP2": 1.692, "CCSD(T)": 1.7, "ZBL": 2.365, "Kr–C": 2.001, "Molière": 2.012}, "formulas'_errors_in_%_of_r²SCAN's_distance": {"ZBL": 40.8, "Kr–C": 19.2, "Molière": 19.8}, "of_the_methods_but_Hartree–Fock": {"spread_in_%_of_r²SCAN's_distance": 3.9, "against_ZBL": "all stop the atoms closer together"}}, {"energy_eV": 10, "distance_Å": {"r²SCAN": 1.559, "LDA": 1.53, "PBE0": 1.563, "ωB97M-V": 1.569, "Hartree–Fock": 1.643, "MP2": 1.561, "CCSD(T)": 1.573, "ZBL": 1.934, "Kr–C": 1.705, "Molière": 1.734}, "formulas'_errors_in_%_of_r²SCAN's_distance": {"ZBL": 24.1, "Kr–C": 9.3, "Molière": 11.2}, "of_the_methods_but_Hartree–Fock": {"spread_in_%_of_r²SCAN's_distance": 2.8, "against_ZBL": "all stop the atoms closer together"}}, {"energy_eV": 30, "distance_Å": {"r²SCAN": 1.384, "LDA": 1.368, "PBE0": 1.386, "ωB97M-V": 1.389, "Hartree–Fock": 1.42, "MP2": 1.387, "CCSD(T)": 1.393, "ZBL": 1.581, "Kr–C": 1.441, "Molière": 1.486}, "formulas'_errors_in_%_of_r²SCAN's_distance": {"ZBL": 14.2, "Kr–C": 4.1, "Molière": 7.3}, "of_the_methods_but_Hartree–Fock": {"spread_in_%_of_r²SCAN's_distance": 1.8, "against_ZBL": "all stop the atoms closer together"}}, {"energy_eV": 100, "distance_Å": {"r²SCAN": 1.139, "LDA": 1.131, "PBE0": 1.139, "ωB97M-V": 1.141, "Hartree–Fock": 1.152, "MP2": 1.141, "CCSD(T)": 1.143, "ZBL": 1.242, "Kr–C": 1.163, "Molière": 1.221}, "formulas'_errors_in_%_of_r²SCAN's_distance": {"ZBL": 9.1, "Kr–C": 2.1, "Molière": 7.2}, "of_the_methods_but_Hartree–Fock": {"spread_in_%_of_r²SCAN's_distance": 1.0, "against_ZBL": "all stop the atoms closer together"}}, {"energy_eV": 300, "distance_Å": {"r²SCAN": 0.906, "LDA": 0.903, "PBE0": 0.906, "ωB97M-V": 0.906, "Hartree–Fock": 0.909, "MP2": 0.907, "CCSD(T)": 0.907, "ZBL": 0.973, "Kr–C": 0.923, "Molière": 0.987}, "formulas'_errors_in_%_of_r²SCAN's_distance": {"ZBL": 7.4, "Kr–C": 1.9, "Molière": 9.0}, "of_the_methods_but_Hartree–Fock": {"spread_in_%_of_r²SCAN's_distance": 0.5, "against_ZBL": "all stop the atoms closer together"}}, {"energy_eV": 1000, "distance_Å": {"r²SCAN": 0.673, "LDA": 0.672, "PBE0": 0.673, "ωB97M-V": 0.673, "Hartree–Fock": 0.674, "MP2": 0.673, "CCSD(T)": 0.673, "ZBL": 0.717, "Kr–C": 0.685, "Molière": 0.745}, "formulas'_errors_in_%_of_r²SCAN's_distance": {"ZBL": 6.5, "Kr–C": 1.8, "Molière": 10.7}, "of_the_methods_but_Hartree–Fock": {"spread_in_%_of_r²SCAN's_distance": 0.2, "against_ZBL": "all stop the atoms closer together"}}, {"energy_eV": 3000, "distance_Å": {"r²SCAN": 0.4985, "LDA": 0.498, "PBE0": 0.4984, "ωB97M-V": 0.4986, "Hartree–Fock": 0.4988, "ZBL": 0.519, "Kr–C": 0.4988, "Molière": 0.541}, "formulas'_errors_in_%_of_r²SCAN's_distance": {"ZBL": 4.1, "Kr–C": 0.0, "Molière": 8.5}, "of_the_methods_but_Hartree–Fock": {"spread_in_%_of_r²SCAN's_distance": 0.1, "against_ZBL": "all stop the atoms closer together"}}]}, "momentum_transfer_cross_section": {"about": "The classical scattering integral of 1 − cos θ over the impact area, at that energy in the centre-of-mass frame, by our own quadrature. A calculated curve counts only where it's positive, so the pair's attraction is left out. The nuclear stopping is the energy that the moving atom loses to one at rest, integrated over the impact area, and so is that area times half its loss in a head-on collision. It's for the elements' mean masses, and leaves out electronic stopping.", "values": [{"energy_eV": 100, "area_Å²": {"r²SCAN": 4.66, "LDA": 4.6, "PBE0": 4.67, "ωB97M-V": 4.68, "MP2": 4.68, "CCSD(T)": 4.71, "ZBL": 5.59, "Kr–C": 4.83, "Molière": 5.26}, "formulas'_errors_in_%_of_r²SCAN's_area": {"ZBL": 19.8, "Kr–C": 3.6, "Molière": 12.7}, "nuclear_stopping": {"As on Os": {"energy_in_the_laboratory_eV": 139, "eV_Å²": {"r²SCAN": 264.0, "ZBL": 316.0}}, "Os on As": {"energy_in_the_laboratory_eV": 354, "eV_Å²": {"r²SCAN": 669.0, "ZBL": 802.0}}}}, {"energy_eV": 300, "area_Å²": {"r²SCAN": 3.04, "LDA": 3.02, "PBE0": 3.05, "ωB97M-V": 3.05, "MP2": 3.06, "CCSD(T)": 3.06, "ZBL": 3.5, "Kr–C": 3.13, "Molière": 3.53}, "formulas'_errors_in_%_of_r²SCAN's_area": {"ZBL": 14.8, "Kr–C": 2.9, "Molière": 16.0}, "nuclear_stopping": {"As on Os": {"energy_in_the_laboratory_eV": 418, "eV_Å²": {"r²SCAN": 516.0, "ZBL": 593.0}}, "Os on As": {"energy_in_the_laboratory_eV": 1062, "eV_Å²": {"r²SCAN": 1310.0, "ZBL": 1500.0}}}}, {"energy_eV": 1000, "area_Å²": {"r²SCAN": 1.72, "LDA": 1.72, "PBE0": 1.72, "ωB97M-V": 1.73, "MP2": 1.73, "CCSD(T)": 1.73, "ZBL": 1.96, "Kr–C": 1.79, "Molière": 2.09}, "formulas'_errors_in_%_of_r²SCAN's_area": {"ZBL": 13.7, "Kr–C": 3.7, "Molière": 21.4}, "nuclear_stopping": {"As on Os": {"energy_in_the_laboratory_eV": 1394, "eV_Å²": {"r²SCAN": 974.0, "ZBL": 1110.0}}, "Os on As": {"energy_in_the_laboratory_eV": 3539, "eV_Å²": {"r²SCAN": 2470.0, "ZBL": 2810.0}}}}, {"energy_eV": 3000, "area_Å²": {"r²SCAN": 0.967, "LDA": 0.965, "PBE0": 0.967, "ωB97M-V": 0.967, "ZBL": 1.07, "Kr–C": 0.983, "Molière": 1.17}, "formulas'_errors_in_%_of_r²SCAN's_area": {"ZBL": 10.5, "Kr–C": 1.7, "Molière": 20.6}, "nuclear_stopping": {"As on Os": {"energy_in_the_laboratory_eV": 4182, "eV_Å²": {"r²SCAN": 1640.0, "ZBL": 1810.0}}, "Os on As": {"energy_in_the_laboratory_eV": 10617, "eV_Å²": {"r²SCAN": 4160.0, "ZBL": 4600.0}}}}]}, "electronic_states": {"about": "In r²SCAN. The screening is the energy as a share of the bare nuclei's repulsion. The spin is the excess of electrons with one spin over those with the other, or 2S. Where S² is well over S(S + 1), the determinant mixes several spin states, and its spin needn't be the true ground state's. Other methods' spins are given where their lowest configuration's differs. A dipole is positive if the second atom's end is. The next configuration's energy is over the lowest's, and is given only where one that was run lies within 1 eV. It has to differ in its numbers of σ, π, δ or φ electrons, or of doubly filled orbitals.", "values": [{"distance_Å": 0.35, "screening": 0.0834, "electrons": "40 σ, 45 π, 20 δ, 4 φ", "spin": 1, "S²": 0.77, "highest_filled_level_eV": -3.12, "dipole_D": 1.1, "spin_in_other_methods": {"Hartree–Fock": 3}, "next_configuration_eV": 0.16, "starts_tried": 17}, {"distance_Å": 0.4, "screening": 0.0651, "electrons": "39 σ, 46 π, 20 δ, 4 φ", "spin": 3, "S²": 3.75, "highest_filled_level_eV": -3.74, "dipole_D": -0.87, "next_configuration_eV": 0.72, "starts_tried": 14}, {"distance_Å": 0.45, "screening": 0.0516, "electrons": "39 σ, 46 π, 20 δ, 4 φ", "spin": 3, "S²": 3.75, "highest_filled_level_eV": -3.99, "dipole_D": -1.93, "next_configuration_eV": 0.89, "starts_tried": 12}, {"distance_Å": 0.5, "screening": 0.0411, "electrons": "40 σ, 45 π, 20 δ, 4 φ", "spin": 1, "S²": 0.77, "highest_filled_level_eV": -3.39, "dipole_D": -3.62, "next_configuration_eV": 0.66, "starts_tried": 11}, {"distance_Å": 0.6, "screening": 0.0258, "electrons": "40 σ, 45 π, 20 δ, 4 φ", "spin": 1, "S²": 0.76, "highest_filled_level_eV": -3.02, "dipole_D": -3.54, "starts_tried": 9}, {"distance_Å": 0.7, "screening": 0.0166, "electrons": "40 σ, 45 π, 20 δ, 4 φ", "spin": 1, "S²": 0.76, "highest_filled_level_eV": -3.22, "dipole_D": -2.96, "starts_tried": 10}, {"distance_Å": 0.8, "screening": 0.0112, "electrons": "40 σ, 45 π, 20 δ, 4 φ", "spin": 1, "S²": 0.76, "highest_filled_level_eV": -3.5, "dipole_D": -2.49, "starts_tried": 10}, {"distance_Å": 0.9, "screening": 0.00769, "electrons": "40 σ, 45 π, 20 δ, 4 φ", "spin": 1, "S²": 0.76, "highest_filled_level_eV": -3.71, "dipole_D": -1.94, "spin_in_other_methods": {"Hartree–Fock": 3}, "starts_tried": 10}, {"distance_Å": 1.0, "screening": 0.00532, "electrons": "40 σ, 45 π, 20 δ, 4 φ", "spin": 1, "S²": 0.76, "highest_filled_level_eV": -3.73, "dipole_D": -1.29, "spin_in_other_methods": {"Hartree–Fock": 3}, "starts_tried": 11}, {"distance_Å": 1.1, "screening": 0.00366, "electrons": "41 σ, 44 π, 20 δ, 4 φ", "spin": 1, "S²": 0.75, "highest_filled_level_eV": -3.82, "dipole_D": -2.6, "next_configuration_eV": 0.67, "starts_tried": 9}, {"distance_Å": 1.2, "screening": 0.00248, "electrons": "41 σ, 44 π, 20 δ, 4 φ", "spin": 1, "S²": 0.75, "highest_filled_level_eV": -4.8, "dipole_D": -1.93, "starts_tried": 29}, {"distance_Å": 1.3, "screening": 0.00166, "electrons": "41 σ, 44 π, 20 δ, 4 φ", "spin": 1, "S²": 0.76, "highest_filled_level_eV": -4.81, "dipole_D": -1.33, "next_configuration_eV": 0.79, "starts_tried": 29}, {"distance_Å": 1.4, "screening": 0.00107, "electrons": "42 σ, 44 π, 19 δ, 4 φ", "spin": 1, "S²": 0.76, "highest_filled_level_eV": -5.04, "dipole_D": -0.68, "next_configuration_eV": 0.23, "starts_tried": 32}, {"distance_Å": 1.5, "screening": 0.000628, "electrons": "42 σ, 44 π, 19 δ, 4 φ", "spin": 1, "S²": 0.76, "highest_filled_level_eV": -5.12, "dipole_D": -0.31, "next_configuration_eV": 0.68, "starts_tried": 28}, {"distance_Å": 1.6, "screening": 0.000319, "electrons": "42 σ, 44 π, 19 δ, 4 φ", "spin": 1, "S²": 0.76, "highest_filled_level_eV": -5.12, "dipole_D": -0.06, "starts_tried": 29}, {"distance_Å": 1.8, "screening": -3.8e-05, "electrons": "42 σ, 44 π, 19 δ, 4 φ", "spin": 1, "S²": 0.77, "highest_filled_level_eV": -5.05, "dipole_D": 0.2, "next_configuration_eV": 0.93, "starts_tried": 26}, {"distance_Å": 2.0, "screening": -0.000181, "electrons": "42 σ, 44 π, 19 δ, 4 φ", "spin": 1, "S²": 0.82, "highest_filled_level_eV": -4.95, "dipole_D": 0.35, "spin_in_other_methods": {"Hartree–Fock": 5}, "next_configuration_eV": 0.49, "starts_tried": 27}]}, "convergence_with_the_basis": [{"distance_Å": 0.5, "r²SCAN_eV": {"double_zeta": 2999.1, "triple_zeta": 2970.6, "quadruple_zeta": 2965.5}, "triple_over_quadruple_in_%": 0.2}, {"distance_Å": 0.9, "r²SCAN_eV": {"double_zeta": 311.9, "triple_zeta": 308.5, "quadruple_zeta": 306.6}, "triple_over_quadruple_in_%": 0.6}, {"distance_Å": 1.4, "r²SCAN_eV": {"double_zeta": 27.8, "triple_zeta": 27.52, "quadruple_zeta": 27.35}, "triple_over_quadruple_in_%": 0.6}, {"distance_Å": 1.6, "r²SCAN_eV": {"double_zeta": 7.316, "triple_zeta": 7.2, "quadruple_zeta": 7.131}, "triple_over_quadruple_in_%": 1.0}], "against_VASP": {"about": "How close VASP's PAW files can come. These are other runs than those above: r²SCAN without spin and with Fermi smearing of 0.3 eV, for the pair and its atoms, so that both codes treat spin and occupations alike. The values are free energies. VASP had its PBE-made files, a cubic box of 11 Å and the stated cutoff. Its error is against PySCF with all electrons, and includes those of its frozen cores, its overlapping spheres, its cutoff and its box, and that of PySCF's basis. The box's reached 3.5% in tests with Cs, at 3 eV. VASP's error is given as a percentage only where the all-electron repulsion is over 3 eV. A null is a run that didn't converge or finish, as VASP's may not where its spheres overlap far.", "values": [{"distance_Å": 1.1, "all_electrons_eV": 117.3, "VASP_eV": {"As and Os at 400 eV": 63.33, "As_d and Os_pv at 400 eV": 127.7, "As_sv_GW and Os_sv_GW at 900 eV": 127.8}, "error_in_%": {"As and Os at 400 eV": -46.0, "As_d and Os_pv at 400 eV": 8.8, "As_sv_GW and Os_sv_GW at 900 eV": 9.0}}, {"distance_Å": 1.2, "all_electrons_eV": 71.99, "VASP_eV": {"As and Os at 400 eV": 44.52, "As_d and Os_pv at 400 eV": 76.06, "As_sv_GW and Os_sv_GW at 900 eV": 75.63}, "error_in_%": {"As and Os at 400 eV": -38.2, "As_d and Os_pv at 400 eV": 5.7, "As_sv_GW and Os_sv_GW at 900 eV": 5.1}}, {"distance_Å": 1.3, "all_electrons_eV": 43.19, "VASP_eV": {"As and Os at 400 eV": 30.24, "As_d and Os_pv at 400 eV": 44.41, "As_sv_GW and Os_sv_GW at 900 eV": 44.67}, "error_in_%": {"As and Os at 400 eV": -30.0, "As_d and Os_pv at 400 eV": 2.8, "As_sv_GW and Os_sv_GW at 900 eV": 3.4}}, {"distance_Å": 1.4, "all_electrons_eV": 24.46, "VASP_eV": {"As and Os at 400 eV": 19.01, "As_d and Os_pv at 400 eV": 24.69, "As_sv_GW and Os_sv_GW at 900 eV": 25.18}, "error_in_%": {"As and Os at 400 eV": -22.3, "As_d and Os_pv at 400 eV": 1.0, "As_sv_GW and Os_sv_GW at 900 eV": 3.0}}, {"distance_Å": 1.5, "all_electrons_eV": 12.26, "VASP_eV": {"As and Os at 400 eV": 10.22, "As_d and Os_pv at 400 eV": 12.25, "As_sv_GW and Os_sv_GW at 900 eV": 12.61}, "error_in_%": {"As and Os at 400 eV": -16.7, "As_d and Os_pv at 400 eV": -0.1, "As_sv_GW and Os_sv_GW at 900 eV": 2.9}}, {"distance_Å": 1.6, "all_electrons_eV": 4.422, "VASP_eV": {"As and Os at 400 eV": 3.726, "As_d and Os_pv at 400 eV": 4.417, "As_sv_GW and Os_sv_GW at 900 eV": 4.582}, "error_in_%": {"As and Os at 400 eV": -15.8, "As_d and Os_pv at 400 eV": -0.1, "As_sv_GW and Os_sv_GW at 900 eV": 3.6}}, {"distance_Å": 1.8, "all_electrons_eV": -3.492, "VASP_eV": {"As and Os at 400 eV": -3.571, "As_d and Os_pv at 400 eV": -3.415, "As_sv_GW and Os_sv_GW at 900 eV": -3.465}}, {"distance_Å": 2.0, "all_electrons_eV": -5.988, "VASP_eV": {"As and Os at 400 eV": -6.005, "As_d and Os_pv at 400 eV": -5.935, "As_sv_GW and Os_sv_GW at 900 eV": -5.984}}, {"distance_Å": 2.2, "all_electrons_eV": -6.143, "VASP_eV": {"As and Os at 400 eV": -6.136, "As_d and Os_pv at 400 eV": -6.112, "As_sv_GW and Os_sv_GW at 900 eV": -6.138}}, {"distance_Å": 2.4, "all_electrons_eV": -5.391, "VASP_eV": {"As and Os at 400 eV": -5.369, "As_d and Os_pv at 400 eV": -5.367, "As_sv_GW and Os_sv_GW at 900 eV": -5.379}}]}, "run_times": ["a free atom's levels in PySCF, in r²SCAN and then Hartree–Fock, to choose its frozen core, 2 runs (1 atoms): 3 to 20 s each on 16 vCPUs (AMD EPYC, Intel Xeon).", "all-electron runs of a free atom in PySCF: a search of its configurations in r²SCAN, and then LDA, PBE0, ωB97M-V, Hartree–Fock, MP2 and CCSD(T), 2 runs (1 atoms): 23 to 340 s each on 16 vCPUs (AMD EPYC, Intel Xeon).", "all-electron runs of the pair at each distance in PySCF: a search of its configurations in r²SCAN, and then LDA, PBE0, ωB97M-V, Hartree–Fock, MP2 and CCSD(T) (2 atoms): 5,680 s on 32 vCPUs (AMD EPYC).", "a search of the pair's configurations, in all-electron Hartree–Fock in PySCF (2 atoms): 3,808 s on 32 vCPUs (Intel Xeon).", "all-electron runs of a free atom in PySCF, from each high-spin filling of its s and d orbitals: r²SCAN, LDA, PBE0, ωB97M-V, Hartree–Fock, MP2 and CCSD(T) (1 atoms): 631 s on 16 vCPUs (AMD EPYC).", "all-electron r²SCAN single points without spin in PySCF, of the pair and its atoms (2 atoms): 249 s on 16 vCPUs (AMD EPYC)."]}